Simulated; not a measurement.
{"formula": "CsMnSb", "space_group": "P4/nmm", "property": "Bader charges", "method": {"name": "r²SCAN+rVV10, with Bader's analysis of the density", "program": "our DFT code", "known_error": "In our tests on over 100 crystals, our DFT code's and VASP's mean charges of an element differed by 0.01 e in the median, and by about 0.3 e at most, in perchlorates, where our DFT code's match a calculation with all the electrons."}, "notes": ["A Bader charge is not an oxidation state: in a salt it's usually smaller, and in an alloy it also counts how the atoms share the space.", "Our own script averages the atoms' charges, and gives any maximum of the density on a bond between two like atoms of a non-metal or metalloid to those atoms.", "The values leave out spin–orbit coupling.", "The remaining notes are on the crystal's structure and ground state.", "Without a U, the gap in r²SCAN+rVV10 of a compound with moments on an open d shell can be several times too narrow.", "With spin–orbit coupling a gap in r²SCAN+rVV10 is usually too narrow, so it needn't be nearer the real one than the gap without.", "r²SCAN+rVV10 can choose the wrong magnetic order, or give one to a crystal that really has none."], "values": {"mean_charges_e": {"Cs": 0.67, "Mn": 0.7, "Sb": -1.38}, "mean_basin_volumes_Å3": {"Cs": 39.3, "Mn": 17.1, "Sb": 43.1}}, "structure": {"origin_choice": 2, "cell": {"a": 4.726, "c": 8.914}, "sites": [["Cs", "2c", 0.25, 0.25, 0.358], ["Mn", "2a", 0.75, 0.25, 0], ["Sb", "2c", 0.25, 0.25, 0.8306]], "relaxed_in": "r²SCAN+rVV10", "starting_structure": "a calculated one from the Materials Project"}, "ground_state": {"method": "r²SCAN+rVV10", "program": "our DFT code", "energy_above_hull_meV_per_atom": 0, "magnetic_order": "antiferromagnetic"}, "run_times": {"this_property": ["Our DFT code, r²SCAN+rVV10 single point with Bader charges (12 atoms, 128 k-points, spin-polarised): 26 s on 16 vCPUs (AMD EPYC)."]}}